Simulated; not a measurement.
{"formula": "YMnAlO5", "space_group": "Pbam", "property": "surface energy and band edges", "of": {"face": "(1 0 0)", "termination": "2 O, with Y at 0.19 Å beneath it as cut"}, "method": {"name": "r²SCAN+U (U = 1.7 eV on Mn) on a slab, with HSE06 for the band edges that are marked so", "program": "dft", "known_error": "Magnets with a gap are untested, and on ten faces of other crystals ionisation energies were on average 0.8 eV too low in r²SCAN and 0.4 eV off in HSE06, and up to 1.7 and 1.1 too low. No slab in those tests had a U."}, "notes": ["The slab was started in the crystal's magnetic order, and no other was tried at the face.", "The band edges are the crystal's own, and leave out the face's states in the gap.", "The moments are sizes, for each element's outermost atoms, however deep those lie. Each is within a sphere whose radius is about 0.4 of its atom's shortest bond, so a change in that bond at the face changes the value by that alone.", "The cut breaks 12.8 Y–O (2.38 to 2.39 Å) and 4.3 Al–O (1.79 Å) bonds per nm², for the two new faces together.", "With a U, the d or f electrons at a face may have several states, and no other was sought.", "The slab is bare and stoichiometric. A learned potential (PET-OMat) chose its cut and starting positions, from which r²SCAN+U relaxed it, with its middle held. A reconstruction may have been missed.", "The remaining notes are on the crystal's structure and ground state.", "In our tests on oxides, the gap in r²SCAN with a U missed measured ones by 0.5 eV on average, and was about as often too wide as too narrow.", "r²SCAN+U can choose the wrong magnetic order, or give one to a crystal that really has none."], "values": {"surface_energy_J_per_m2": 1.57, "ionisation_energy_eV": 6.27, "electron_affinity_eV": 3.64, "ionisation_energy_hse06_eV": 7.02, "electron_affinity_hse06_eV": 3.24, "gap_at_face_eV": 2.16, "filled_surface_states_above_valence_top_eV": 0.46, "tensile_surface_stress_averaged_over_directions_N_per_m": -1.6, "outer_atoms_move_out_from_slab_middle_A": {"O": -0.03}, "moment_within_spheres_of_topmost_atoms_μB": {"Mn": 2.51}, "their_moment_within_spheres_in_the_crystal_μB": {"Mn": 2.57}}, "structure": {"cell": {"a": 7.208, "b": 8.365, "c": 5.587}, "sites": [["Y", "4g", 0.1339, 0.331, 0], ["Mn", "4e", 0, 0, 0.2551], ["Al", "4h", 0.1067, 0.6419, 0.5], ["O", "4f", 0, 0.5, 0.2797], ["O", "4g", 0.1614, 0.0557, 0], ["O", "4h", 0.1587, 0.0704, 0.5], ["O", "8i", 0.1041, 0.791, 0.2521]], "relaxed_in": "r²SCAN+U (U = 1.7 eV on Mn)", "starting_structure": "a guess, made by putting other elements into another crystal's structure, and relaxing or resizing it with learned potentials", "slab": {"atoms": 192, "thickness_A": 21.6, "surface_cell": {"a": 10.06, "b": 10.06, "gamma": 67.5}}}, "ground_state": {"method": "r²SCAN+U", "program": "dft", "energy_above_hull_meV_per_atom": 0, "magnetic_order": "antiferromagnetic"}, "run_times": {"this_property": ["The learned potential PET-OMat, first guess at the structure, which DFT may not use (64 atoms): 16 s on 4 vCPUs (Intel Xeon).", "The learned potential PET-OMat, screening and relaxations of candidate slabs, 6 runs: from 9 s (at most 96 atoms) to 12 min (at most 200 atoms, 8 faces) on 16 vCPUs, summing to 23 min.", "r²SCAN+U relaxation in a fixed cell, 5 runs (spin-polarised, cell with vacuum): from 97 s (128 atoms, 4 k-points, 6 steps) to 7.9 min (192 atoms, 4 k-points, 6 steps) on 16 vCPUs (AMD EPYC), summing to 21 min.", "r²SCAN+U relaxation in a fixed cell (320 atoms, 4 k-points, spin-polarised, cell with vacuum, 6 steps): 9.6 min on 32 vCPUs (Intel Xeon).", "r²SCAN+U single point, 12 runs (spin-polarised): from 22 s (64 atoms, 16 k-points) to 10 min (320 atoms, 4 k-points, cell with vacuum) on 16 vCPUs, summing to 24 min.", "r²SCAN+U single point with band energies, 4 runs (spin-polarised): from 50 s (64 atoms, 12 k-points, bands at 1 k-point) to 28 min (320 atoms, 4 k-points, bands at 14 k-points, cell with vacuum) on 16 vCPUs (AMD EPYC), summing to 41 min.", "HSE06 single point with band energies (64 atoms, 12 k-points, bands at 4 k-points, spin-polarised): 1.8 min on 32 vCPUs (AMD EPYC).", "HSE06 single point, 3 runs (spin-polarised, cell with vacuum): from 4.9 min (192 atoms, 1 k-point) to 9.8 min (128 atoms, 4 k-points) on 16 vCPUs, summing to 25 min.", "Together these used 42 vCPU-hours.", "These runs were for 3 cuts of its faces together."]}}